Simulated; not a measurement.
{"formula": "MgSnSi2O6", "space_group": "C2/c", "property": "spin–orbit splittings at the band edges", "method": {"name": "r²SCAN with spin–orbit coupling", "program": "dft", "known_error": "In our tests on 11 semiconductors with no atom heavier than tellurium, r²SCAN's split-off energies were typically 5% under the measured ones (in Carrier and Wei, arXiv:cond-mat/0403409), while its gaps are usually too narrow, and its spin splittings have had only one test against measurement (Sakano et al., arXiv:1205.3005)."}, "notes": ["The bands, and so the gap, were made self-consistent with spin–orbit coupling, with no atom moved.", "The crystal has an inversion, which with time reversal keeps every level twofold, so no band's spins are split.", "Coordinates of k are in the reciprocal axes of the conventional cell.", "The remaining notes are on the crystal's structure and ground state.", "The gap in r²SCAN is typically 20 to 30% too narrow, by our tests."], "caution": "The crystal's structure or ground state is in some doubt; see the notes after the results.", "values": {"r²SCAN_gap_without_the_coupling_eV": 3.61, "r²SCAN_gap_with_the_coupling_eV": 3.6, "valence_top_at": "Γ", "conduction_bottom_at": "zone-boundary point k = (1, 0, 0)", "valence_spin_splitting_meV": 0, "valence_spin_splitting_coefficient_α_eV_Å": 0, "conduction_spin_splitting_meV": 0, "conduction_spin_splitting_coefficient_α_eV_Å": 0}, "structure": {"cell": {"a": 10.694, "b": 9.626, "c": 5.437, "beta": 109.36}, "sites": [["Mg", "4e", 0, 0.2065, 0.25], ["Sn", "4e", 0, 0.6481, 0.25], ["Si", "8f", 0.2296, 0.0956, 0.7195], ["O", "8f", 0.0926, 0.1837, 0.6218], ["O", "8f", 0.1403, 0.3096, 0.1704], ["O", "8f", 0.2242, 0.011, 0.4519]], "relaxed_in": "r²SCAN", "starting_structure": "a calculated one from the Alexandria database"}, "ground_state": {"method": "r²SCAN", "program": "dft", "energy_above_hull_meV_per_atom": 93, "magnetic_order": "none"}, "notes_on_the_results": {"notes": ["Without the coupling, neither edge is a threefold level that lies clear of the other bands, so no split-off energy is given.", "The remaining notes are on the crystal's structure and ground state.", "Another structure of this formula, one from the Materials Project in space group Pbca, lies 16 meV per atom below the crystal."]}, "run_times": {"this_property": ["r²SCAN+SOC single point with band energies (20 atoms, 40 k-points, with a search for the band edges over many further k-points): 14 s on 16 vCPUs (Intel Xeon)."]}}